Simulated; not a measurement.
{"formula": "MgSc2O4", "space_group": "Fd-3m", "property": "lattice thermal conductivity", "of": {"temperature_K": 600}, "method": {"name": "the phonons' Boltzmann equation with three-phonon, four-phonon and isotope scattering, and wave-like tunnelling between branches, on forces from r²SCAN", "program": "The DFT code, phono3py 4.13 and FourPhonon 1.3, with our own scripts for the force constants", "known_error": "In our test of r²SCAN near 300 K on 44 crystals that are bonded in three dimensions, it lay typically 13% above single crystals' measured values and 50% above polycrystals', and one in ten was off by a factor of 2."}, "notes": ["The crystal is taken as perfectly ordered, and any mixing of its elements on one kind of site, as in a solid solution, would usually lower the conductivity, and greatly if their masses differ widely.", "The conductivity is a mean over directions, for the perfect lattice as it is at 0 K, whether or not that survives to this temperature.", "The force constants were fitted to the forces in 44 randomly displaced supercells, with Born charges found by perturbation theory with r²SCAN.", "The strongest bonds set the cubic forces' share, which says little of a loosely held atom.", "The carriers' medians are weighted by the heat that each mode carries, and that of the free path needn't be the product of the other two. These medians follow whichever modes still carry the heat, so more scattering can raise them.", "Branches are counted from the lowest at each wavevector.", "The phonons' mesh has 729 wavevectors, and a listed mode's share of the heat is that of all its equivalent wavevectors together. The modes nearest Γ also stand for the longer waves that the mesh misses, so their shares, and those of the lowest frequencies, depend on the mesh.", "Tunnelling between branches is in the conductivity, and is left out of the shares of the heat and of the medians.", "The grains' walls are taken to scatter every phonon.", "Wavevectors q are in the reciprocal axes of the conventional cell.", "The remaining notes are on the crystal's structure and ground state.", "The gap in r²SCAN is typically 20 to 30% too narrow, by our tests."], "structure": {"origin_choice": 2, "cell": {"a": 8.746}, "sites": [["Mg", "8a", 0.125, 0.125, 0.125], ["Sc", "16d", 0.5, 0.5, 0.5], ["O", "32e", 0.2588, 0.2588, 0.2588]], "relaxed_in": "r²SCAN", "starting_structure": "a calculated one from the Alexandria database"}, "values": {"conductivity_W_per_m_K": 10, "isotopically_pure_conductivity_W_per_m_K": 10, "conductivity_in_100_nm_grains_W_per_m_K": 6.7, "frequency_below_which_heat_is_carried_in_100_nm_grains_cm-1": {"50%": 117, "90%": 325}, "percent_of_heat_by_the_lowest_three_branches_in_100_nm_grains": 67, "lattice_thermal_diffusivity_mm2_per_s": 3.2, "isochoric_heat_capacity_MJ_per_m3_K": 3.21, "heat_carriers": {"median_free_path_nm": 46, "median_speed_km_per_s": 4.5, "median_lifetime_ps": 9.2, "percent_of_heat_capacity_that_carries_half_the_heat": 0.58}, "frequency_below_which_heat_is_carried_cm-1": {"50%": 84, "90%": 253}, "percent_of_heat_by_frequency_cm-1": {"0 to 50": 19, "50 to 100": 38, "100 to 150": 21, "150 to 200": 7, "200 to 250": 4, "250 to 300": 3, "300 to 350": 2, "350 to 400": 2, "over 400": 3}, "percent_of_heat_by_branch": {"1": 27, "2": 31, "3": 20, "4": 3, "5": 1, "6": 5, "7 to 42": 12}, "modes_that_carry_the_most_heat": [{"branch": 3, "at": "q = (1/9, 1/9, 1/9)", "equivalent_wavevectors": 8, "frequency_cm-1": 66, "speed_km_per_s": 8.9, "lifetime_ps": 20, "percent_of_heat": 8.3}, {"branch": 2, "at": "q = (1/9, 1/9, 1/9)", "equivalent_wavevectors": 8, "frequency_cm-1": 33, "speed_km_per_s": 4.4, "lifetime_ps": 51, "percent_of_heat": 5.1}, {"branch": 1, "at": "q = (1/9, 1/9, 1/9)", "equivalent_wavevectors": 8, "frequency_cm-1": 33, "speed_km_per_s": 4.4, "lifetime_ps": 51, "percent_of_heat": 5.1}, {"branch": 1, "at": "q = (1/3, 1/9, 1/9)", "equivalent_wavevectors": 24, "frequency_cm-1": 66, "speed_km_per_s": 5.0, "lifetime_ps": 18, "percent_of_heat": 4.8}, {"branch": 3, "at": "q = (2/9, 0, 0)", "equivalent_wavevectors": 6, "frequency_cm-1": 69, "speed_km_per_s": 8.1, "lifetime_ps": 16, "percent_of_heat": 3.9}, {"branch": 1, "at": "q = (2/9, 0, 0)", "equivalent_wavevectors": 6, "frequency_cm-1": 44, "speed_km_per_s": 5.0, "lifetime_ps": 40, "percent_of_heat": 3.8}, {"branch": 2, "at": "q = (2/9, 0, 0)", "equivalent_wavevectors": 6, "frequency_cm-1": 44, "speed_km_per_s": 5.0, "lifetime_ps": 40, "percent_of_heat": 3.8}, {"branch": 2, "at": "q = (1/3, 1/9, 1/9)", "equivalent_wavevectors": 24, "frequency_cm-1": 68, "speed_km_per_s": 4.5, "lifetime_ps": 16, "percent_of_heat": 3.7}], "heat_capacity_weighted_anharmonic_linewidth_percent_of_frequency": 2.7, "cubic_forces_at_classical_thermal_displacements_percent_of_harmonic": 20, "four_phonon_percent_of_heat_carrying_phonons_scattering": 7, "tunnelling_percent_of_conductivity": 8}, "ground_state": {"method": "r²SCAN", "program": "dft", "energy_above_hull_meV_per_atom": 45, "magnetic_order": "none"}, "notes_on_the_results": {"notes": ["The conductivity would be 8% higher without four-phonon scattering, and unchanged in the relaxation-time approximation.", "Our own correction for the longest sound waves, which phono3py's mesh samples poorly, gives 14% of the conductivity.", "Tunnelling isn't calculated again for the mean values without four-phonon scattering, with one isotope of each element and in grains, but is held at 0.83 W/(m K).", "By the fitted force constants, the lowest optical mode at Γ is 132 cm⁻¹, with 89% of its kinetic energy on Sc and 11% on O; and the lowest mode of the waves that double the cell, at L, is 112 cm⁻¹, moving the atoms mostly across the wavevector, with 65% of its kinetic energy on Sc and 30% on O.", "A separate calculation of its harmonic spectrum, by frozen waves, found no imaginary mode at its own wavevectors."]}, "run_times": {"this_property": ["Drawing of randomly displaced supercells: 1 s on 4 vCPUs (Intel Xeon).", "r²SCAN single point, 30 runs: from 12 s (42 atoms, 4 k-points) to 29 s (70 atoms, 4 k-points) on 4 vCPUs (AMD EPYC), summing to 9.9 min.", "r²SCAN single point, 18 runs: from 8 s (56 atoms, 2×2×2 k-mesh) to 22 s (70 atoms, 12 k-points) on 16 vCPUs (AMD EPYC), summing to 3.6 min.", "r²SCAN DFPT permittivity and Born charges with their ground state (14 atoms, 4×4×4 k-mesh, further k-points of its own for the field's response): 17 s on 4 vCPUs (AMD EPYC).", "phono3py and FourPhonon, phonon Boltzmann transport with three-phonon scattering and randomly sampled four-phonon processes, after a fit of force constants to given forces (14 atoms, 729 three-phonon q-points): 90 s on 16 vCPUs (AMD EPYC).", "Together these used 2.0 vCPU-hours."]}}